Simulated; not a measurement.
{"formula": "Rb2SrPu2O7", "space_group": "I4/mmm", "property": "refractive index and optical absorption", "method": {"name": "r²SCAN by independent particles, moved to HSE06's gap, without excitons, local fields, phonons or spin–orbit coupling", "program": "dft", "known_error": "We have no test on magnets, and in our tests on 54 other crystals with direct gaps over 1.2 eV, it missed the refractive index measured below the gap by 3% on average."}, "notes": ["Spin–orbit coupling, which is left out, splits a partly filled f shell, and may change the gap and this spectrum markedly.", "The onsets share the error of HSE06's gap. We have no test on such magnets, and in our tests on four magnetic dioxides of actinides HSE06 missed the measured gap by 0.3 eV on average.", "The remaining notes are on the crystal's structure and ground state.", "A partly filled 5f shell has several states in r²SCAN, and a calculation can end in one that is up to 0.1 eV per atom above the lowest, with another gap and another ranking of the magnetic orders.", "r²SCAN puts the filled 5f levels of plutonium too high and the empty ones too low, so the real gap may be much wider than r²SCAN's, as it was by 1.5 to 2 eV in our tests of three dioxides.", "r²SCAN can choose the wrong magnetic order, or give one to a crystal that really has none."], "caution": "Some of these results are doubtful; see the notes after them.", "values": {"refractive_index_at_long_wavelengths": 2.04, "electronic_permittivity": 4.15, "refractive_index_at_589_nm": 2.13, "refractive_index_at_589_nm_by_polarisation": {"across c": 2.13, "along c": 2.14}, "birefringence_at_long_wavelengths": 0.07, "birefringence_at_589_nm": 0.059, "abbe_number": null, "onset_of_direct_absorption_at_1_per_μm_eV": 2.56, "onset_above_band_gap_eV": 0.23, "onset_of_direct_absorption_at_10_per_μm_eV": 3.36, "direct_absorption_at_589_nm_per_μm": 0, "efficiency_of_an_ideal_solar_cell_0.5_μm_thick_by_direct_absorption_percent": 8.8}, "structure": {"cell": {"a": 4.32, "c": 22.43}, "sites": [["Rb", "4e", 0, 0, 0.191], ["Sr", "2a", 0, 0, 0], ["Pu", "4e", 0, 0, 0.4059], ["O", "2b", 0, 0, 0.5], ["O", "4e", 0, 0, 0.3179], ["O", "8g", 0, 0.5, 0.0828]], "relaxed_in": "r²SCAN", "starting_structure": "a calculated one from the Alexandria database"}, "ground_state": {"method": "r²SCAN", "program": "dft", "energy_above_hull_meV_per_atom": 25, "magnetic_order": "antiferromagnetic"}, "notes_on_the_results": {"notes": ["Every transition is moved up by 1.51 eV, which makes the least direct gap 2.53 eV, as in HSE06. The band gap in HSE06 is 2.33 eV, and without phonons nothing is absorbed between the two. The calculated cell, of 24 atoms, is nearly 2 copies of a smaller one, whose bands it folds together, so the least direct gap here may be an indirect gap of that smaller cell.", "The transition across r²SCAN's least direct gap is forbidden or nearly so: its Kane energy 2|p|²/m is under 0.01 eV. No transition at that point up to 3.0 eV higher has a mean Kane energy of 1 eV.", "Some polarisation reaches 1 per μm at 2.53 eV, and at 3.47 eV all of them do, a spread of 0.94 eV. By axis, it is first reached at 2.55 eV across c and 3.47 eV along c. In between, the strongest absorption falls back to 1.2 per μm, at 2.68 eV.", "Up to 10 eV, the mean ε₂, smoothed by 0.1 eV, has peaks of 2.1 at 4.2 eV, 3.2 at 5.4 eV, 3.4 at 6.2 eV and 4.3 at 7.6 eV.", "The mean index rises by 0.1400 from 656 to 486 nm, for an Abbe number of 8.1, which doesn't count, since the crystal absorbs at or near those wavelengths.", "Sunlight (AM1.5G) offers 8.4 mA/cm² above the band gap of 2.33 eV, of which a film 500 nm thick on a mirror, with no reflection at its front, absorbs 4.7 by direct transitions. With only the radiative loss of a perfect absorber with that gap, a film's efficiency would be 8.8%. That is as uncertain as the absorption near the edge.", "The shift exceeds the gap that it corrects, so the strength of the absorption near the edge is uncertain. Where that absorption is strong, the index is uncertain too, even at long wavelengths. In a magnet one shift for all transitions is crude, and those within an ion's own shell, which colour many such crystals, are missing. Its magnetic order, with its orbitals, has less symmetry than the given structure, and so adds to any difference between polarisations. Domains, or warmth, would average that part out. With Pu, spin–orbit coupling could lower the edge by anything from almost nothing to about 1.2 eV, and no value from this spectrum is corrected for that. If p, d or f levels of Pu form a band edge, spin–orbit coupling mixes them, which can brighten a weak or forbidden transition, though not one that parity forbids, and can shrink the spread between polarisations. r²SCAN misplaces the f levels of Pu, so the transitions from or to them are unreliable.", "The order of its spins splits polarisations that the given structure makes alike, so the spread of the onsets is unsure, and the birefringence may owe something to that order.", "The remaining notes are on the crystal's structure and ground state.", "The ground state's moments on plutonium are the spins alone, without the orbital moments that spin–orbit coupling brings. The real moments on plutonium, and their order, may be quite different, or they may vanish.", "A distortion to a lower symmetry strains the crystal by up to 0.2% and shifts atoms by up to 0.03 Å, which is averaged out in the structure that is given."]}, "run_times": {"this_property": ["HSE06 single point with band energies, 2 runs (24 atoms, 25 k-points, bands at 5 k-points, spin-polarised): 13 to 41 min each on 16 vCPUs (Intel Xeon).", "PBEsol+U single point, 2 runs (24 atoms, 10 k-points, spin-polarised): 52 to 79 s each on 4 vCPUs (Intel Xeon).", "PBEsol+U search for the lowest filling of the orbitals (24 atoms, 10 k-points, spin-polarised, light settings): 2.8 min on 4 vCPUs (Intel Xeon).", "r²SCAN single point with independent-particle optics, 2 runs (24 atoms, 120 k-points, spin-polarised): 4.3 min (1 k-point for the optics, 91 empty bands) and 60 min (142 empty bands, k·p interpolation between the k-points) on 16 vCPUs (Intel Xeon).", "Together these used 32 vCPU-hours."]}}